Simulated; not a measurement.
{"formula": "WMoS4", "space_group": "Amm2", "property": "phonon spectrum", "method": {"name": "harmonic phonons by finite displacements in r²SCAN+rVV10", "program": "Our DFT code for the forces and phonopy 4.13 for the interpolation, with our own scripts for the force constants and sums", "known_error": "In our tests of r²SCAN, 11 of 136 crystals with a measured structure had an imaginary mode, and in 7 crystals whose lowest mode was at 20i to 73i cm⁻¹, VASP's lay within 9 cm⁻¹ of it."}, "notes": ["The force constants are from frozen waves at 8 distinct wavevectors, on a superlattice that is at least 10 Å across.", "The LO–TO splitting is from Born charges and ε∞ found by perturbation theory in our DFT code with r²SCAN.", "The zone's boundary is listed only where a wave doubles the cell.", "The dispersion's lines are in the reciprocal axes of the conventional cell, and run from Γ up to the wave that doubles the primitive cell. A point with * is interpolated, which is least sure for the lowest branches, and can make a real mode imaginary. At ζ = 0 the longitudinal modes have their shift for that direction.", "A negative frequency is an imaginary one.", "Wavevectors q are in the reciprocal axes of the conventional cell. After ≡ comes the shortest equivalent one.", "The values leave out spin–orbit coupling.", "The remaining notes are on the crystal's structure and ground state.", "The gap in r²SCAN+rVV10 is typically 20 to 30% too narrow, by our tests."], "caution": "Some of these results are doubtful; see the notes after them.", "values": {"has_imaginary_modes": true, "most_imaginary_frequency_cm-1": -19, "most_imaginary_at": "q = (0, 0, 1) ≡ (0, 1, 0)", "highest_frequency_cm-1": 463, "optical_frequencies_at_gamma_cm-1": [150, 166, 204, 289, 294, 317, 346, 347, 367, 372, 378, 381, 406, 422, 458], "frequencies_at_zone_boundary_cm-1": {"q = (0, 0, 1) ≡ (0, 1, 0)": [-19, 34, 44, 147, 159, 207, 289, 290, 321, 336, 344, 369, 372, 377, 382, 412, 417, 463], "q = (0, 1/2, 1/2)": [77, 95, 96, 122, 141, 185, 302, 311, 330, 338, 347, 348, 371, 381, 391, 411, 419, 431], "q = (1/2, 1/2, 1/2)": [132, 142, 147, 184, 200, 224, 314, 316, 340, 345, 348, 361, 366, 370, 375, 394, 408, 413], "q = (1/2, 0, 1) ≡ (1/2, 1, 0)": [134, 150, 160, 167, 201, 216, 326, 334, 347, 347, 348, 358, 362, 364, 373, 386, 402, 404], "q = (1/2, 0, 0)": [138, 151, 162, 174, 201, 217, 326, 335, 339, 344, 348, 358, 362, 363, 371, 388, 404, 405]}, "dispersion_cm-1": {"(ζ, 0, 0)": {"ζ = 0": [0, 0, 0, 150, 166, 204, 289, 294, 317, 346, 347, 367, 372, 378, 382, 406, 422, 458], "ζ = 1/8*": [32, 51, 78, 162, 166, 201, 292, 305, 326, 344, 348, 363, 370, 375, 380, 402, 421, 449], "ζ = 1/4*": [76, 98, 136, 169, 174, 213, 301, 326, 337, 344, 351, 353, 366, 367, 377, 396, 418, 424], "ζ = 3/8*": [118, 135, 157, 174, 189, 223, 314, 333, 341, 345, 352, 357, 359, 364, 374, 397, 398, 413], "ζ = 1/2": [138, 151, 162, 174, 201, 217, 326, 335, 339, 344, 348, 358, 362, 363, 371, 388, 404, 405]}, "(0, ζ, 0)": {"ζ = 0": [0, 0, 0, 150, 166, 204, 289, 294, 317, 346, 347, 367, 372, 378, 381, 406, 422, 459], "ζ = 1/4*": [-8, 13, 17, 150, 165, 204, 289, 294, 317, 345, 346, 367, 372, 378, 381, 407, 421, 460], "ζ = 1/2*": [-14, 24, 32, 148, 162, 205, 289, 292, 319, 341, 345, 368, 372, 378, 381, 410, 419, 461], "ζ = 3/4*": [-18, 31, 41, 147, 160, 207, 290, 290, 320, 337, 345, 368, 372, 377, 382, 412, 418, 462], "ζ = 1": [-19, 34, 44, 147, 159, 207, 289, 290, 321, 336, 344, 369, 372, 377, 382, 412, 417, 463]}, "(0, 0, ζ)": {"ζ = 0": [0, 0, 0, 150, 166, 204, 289, 294, 317, 346, 347, 367, 373, 378, 381, 406, 422, 458], "ζ = 1/4*": [23, 57, 90, 142, 143, 199, 298, 304, 314, 346, 352, 357, 372, 379, 381, 407, 422, 446], "ζ = 1/2*": [75, 96, 97, 122, 141, 185, 302, 312, 329, 338, 347, 348, 371, 381, 391, 409, 421, 430], "ζ = 3/4*": [50, 66, 87, 135, 138, 202, 293, 306, 318, 345, 345, 358, 373, 376, 381, 412, 418, 451], "ζ = 1": [-19, 34, 44, 147, 159, 207, 289, 290, 321, 336, 344, 369, 372, 377, 382, 412, 417, 463]}}, "density_of_states": {"bin_width_cm-1": 25, "percent_of_modes": [0, 1, 2, 3, 4, 8, 6, 5, 4, 0, 0, 2, 8, 16, 19, 7, 12, 2, 1], "percent_imaginary": "<0.1"}, "mean_frequency_cm-1": null, "zero_point_energy_meV_per_atom": null, "vibrational_entropy_J_per_K_mol_atoms": null, "isochoric_heat_capacity_J_per_K_mol_atoms": null}, "structure": {"cell": {"a": 3.179, "b": 12.642, "c": 5.488}, "sites": [["W", "2a", 0, 0, 0], ["Mo", "2b", 0.5, 0, 0.4978], ["S", "4d", 0, 0.1233, 0.3319], ["S", "4e", 0.5, 0.1231, 0.8329]], "relaxed_in": "r²SCAN+rVV10", "starting_structure": "a calculated one from the Open Quantum Materials Database"}, "ground_state": {"method": "r²SCAN+rVV10", "program": "our DFT code", "energy_above_hull_meV_per_atom": 3, "magnetic_order": "none"}, "notes_on_the_results": {"notes": ["There are imaginary modes at 1 of the 8 wavevectors that were calculated. The lowest calculated mode is 19i cm⁻¹ at the zone-boundary point q = (0, 0, 1) ≡ (0, 1, 0). It has 45% of its kinetic energy on W, 32% on S and 24% on Mo, and moves the atoms mostly along c. So the crystal would probably distort at 0 K, unless zero-point motion prevents it. Heat can make such a structure stable, which harmonic phonons can't show.", "The optical frequencies at Γ are without the shift of the longitudinal modes, which takes none above the highest.", "The sums over the modes don't count as values, since they need every mode to be real. With every imaginary mode taken as a real one of the same size, the sums over the zone give a mean frequency of 290 cm⁻¹, a zero-point energy of 54.0 meV per atom, and at 298 K an entropy of 21.6 and a heat capacity of 20.9 J/(K·mol of atoms). The lowest gap in the spectrum runs from 224 to 289 cm⁻¹.", "The remaining notes are on the crystal's structure and ground state.", "The crystal's relaxation moved far from the starting structure."]}, "run_times": {"this_property": ["Our DFT code, r²SCAN+rVV10 single point, 13 runs (6 atoms, 256 k-points): 14 to 20 s each on 4 vCPUs, summing to 3.6 min.", "Our DFT code, r²SCAN+rVV10 single point, 56 runs: from 7 s (12 atoms, 128 k-points) to 23 s (24 atoms, 64 k-points) on 16 vCPUs (AMD EPYC), summing to 12 min.", "Our DFT code, r²SCAN DFPT permittivity and Born charges with their ground state (6 atoms, 168 k-points, further k-points of its own for the field's response): 8 s on 16 vCPUs (AMD EPYC).", "phonopy, phonon spectrum and thermal properties from given force constants (6 atoms): 2 s on 4 vCPUs (AMD EPYC).", "phonopy, phonon density of states from given force constants (6 atoms): 2 s on 4 vCPUs (Intel Xeon).", "phonopy, phonon dispersion from given force constants (6 atoms): 1 s on 4 vCPUs (Intel Xeon).", "Together these used 3.6 vCPU-hours."]}}